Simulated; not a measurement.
{"formula": "MgIn4SnSe8", "space_group": "R3m", "property": "electric field gradients and quadrupole couplings", "method": {"name": "r²SCAN+rVV10", "program": "dft", "known_error": "In our tests on 74 crystals, 83 quadrupole couplings of various elements lay typically 10% from the measured ones, and within 25% four times in five, though small ones can be far off."}, "notes": ["The gradients are for atoms at rest. Vzz is the tensor's principal value of largest size. A coupling is the size of eQVzz/h, for the isotope's tabulated quadrupole moment Q (Stone, IAEA, INDC(NDS)-0833, 2021). A site's number counts its element's sites in the structure's order.", "Spin–orbit coupling is left out, which can move the gradients at and beside In and Sn. In our tests it moved some heavy elements' by next to nothing, and Bi's in Bi₂Se₃ by over half."], "caution": "Some of these results are doubtful; see the notes after them.", "structure": {"cell": {"a": 8.138, "c": 19.693}, "sites": [["Mg", "3a", 0, 0, 0], ["In", "3a", 0, 0, 0.2416], ["In", "9b", 0.17, 0.83, 0.4549], ["Sn", "3a", 0, 0, 0.6271], ["Se", "3a", 0, 0, 0.3793], ["Se", "3a", 0, 0, 0.8666], ["Se", "9b", 0.1627, 0.8373, 0.7134], ["Se", "9b", 0.1756, 0.8244, 0.2001]], "relaxed_in": "r²SCAN+rVV10", "starting_structure": "a calculated one from the Alexandria database"}, "values": {"sites": {"Mg": {"Vzz_1e21_V_per_m2": -0.13, "asymmetry": 0.0, "isotope": "25Mg", "quadrupole_coupling_size_MHz": 0.648, "highest_NQR_line_MHz": 0.195}, "In1": {"Vzz_1e21_V_per_m2": 2.11, "asymmetry": 0.0, "Vzz_axis": "along c (towards a neighbouring Se)", "isotope": "115In", "quadrupole_coupling_size_MHz": 39.4, "highest_NQR_line_MHz": 6.57}, "In2": {"Vzz_1e21_V_per_m2": 1.98, "asymmetry": 0.42, "Vzz_axis": "at 80° to its shortest bond (to Se)", "isotope": "115In", "quadrupole_coupling_size_MHz": 37.0, "highest_NQR_line_MHz": 6.08}, "Sn": {"Vzz_1e21_V_per_m2": -1.69, "asymmetry": 0.0}, "Se1": {"Vzz_1e21_V_per_m2": 14.4, "asymmetry": 0.0}, "Se2": {"Vzz_1e21_V_per_m2": -0.65, "asymmetry": 0.0}, "Se3": {"Vzz_1e21_V_per_m2": -7.48, "asymmetry": 0.32}, "Se4": {"Vzz_1e21_V_per_m2": 17.5, "asymmetry": 0.57}}}, "ground_state": {"method": "r²SCAN+rVV10", "program": "dft", "energy_above_hull_meV_per_atom": 66, "magnetic_order": "none"}, "notes_on_the_results": {"notes": ["By Löwdin's projections, In1's p orbital along the axis of Vzz holds 0.53 electrons, and the two across it 0.50 each on average; In2's p orbital along the axis of Vzz holds 0.53 electrons, and the two across it 0.53 each on average. These counts move charge from anions to cations, so they compare only between sites with like neighbours, and to about 0.03 electron. In our tests an imbalance of under 0.2 electron followed the gradient poorly.", "At Mg, Sn, Se1, Se2, Se3 and Se4, a coarser mesh of k-points may change the gradient by up to a quarter, or by 0.04 × 10²¹ V/m² where it is small."]}, "run_times": {"this_property": ["r²SCAN+rVV10 single point with electric field gradients, 2 runs (14 atoms): 26 s (6×6×6 k-mesh) and 34 s (8×8×8 k-mesh) on 16 vCPUs (AMD EPYC).", "r²SCAN+rVV10 single point (14 atoms, 6×6×6 k-mesh): 29 s on 16 vCPUs (AMD EPYC).", "Together these used 24 vCPU-minutes."]}}